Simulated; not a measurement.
{"formula": "TaNbPt2", "space_group": "Cmmm", "property": "phonon-limited electrical resistivity", "method": {"name": "Harmonic phonons and their coupling to the electrons by linear response in r²SCAN, without spin–orbit coupling, and then the Boltzmann equation, whose result our own script scales to the converged plasma energy", "program": "dft", "known_error": "In our tests it gave 0.35 to 1.6 times the measured resistivities of 37 compounds, and typically 0.85 times."}, "notes": ["Ta and Nb are ordered here on sites with like surroundings, over which a real sample may mix them at random. The resistivity is the ordered model's. Scattering by disorder is left out, and can far outweigh the phonons', so the disordered alloy's may be many times higher.", "The mesh of phonons stands for a supercell 11 Å wide. The electrons' smearing of 0.4 eV, with which the phonons were calculated, can hide a weak charge-density wave. For the sums over the Fermi surface, the phonons and their coupling were interpolated onto a much denser mesh.", "The resistivity that is given without an axis is the inverse of the conductivity's mean over directions, the mean free path is a mean too, and the plasma energy a root mean square.", "The mean free path isn't scaled to the converged plasma energy, and its convergence with the mesh for the Fermi surface wasn't checked. With an eighth of the points on the mesh for the Fermi surface, the resistivity comes out within 1%, and the wire's differs by under 1%. The full mesh's density of states is within 3% of the converged one. The phonons' own mesh wasn't refined.", "Spin–orbit coupling is left out, which may matter with Ta and Pt.", "In our tests on 20 superconductors, λ in r²SCAN was typically 1.5 times the value inferred from experiment."], "values": {"resistivity_300K_microohm_cm": 10, "resistivity_by_axis_300K_microohm_cm": {"a": 10, "b": 9.6, "c": 10}, "resistivity_rise_300K_percent_per_K": 0.36, "resistivity_77K_microohm_cm": 1.5, "resistivity_of_8nm_wire_along_best_of_three_axes_300K_microohm_cm": 15, "current_weighted_mean_free_path_300K_nm": 9.9, "drude_lifetime_300K_fs": 12, "electronic_thermal_conductivity_by_wiedemann_franz_300K_W_per_m_K": 73, "plasma_energy_eV": 6.5, "plasma_energy_by_axis_eV": {"a": 6.5, "b": 6.2, "c": 6.7}, "root_mean_square_fermi_speed_1e6_m_per_s": 0.7, "states_of_both_spins_at_fermi_level_per_eV_per_atom": 0.53, "electron_phonon_coupling_lambda": 0.33, "transport_electron_phonon_coupling": 0.38, "phonon_energy_below_which_half_of_the_transport_coupling_lies_meV": 17, "phonon_energy_below_which_half_of_the_resistivity_at_77K_lies_meV": 15}, "structure": {"cell": {"a": 5.609, "b": 8.213, "c": 2.803}, "sites": [["Ta", "2a", 0, 0, 0], ["Nb", "2b", 0.5, 0, 0], ["Pt", "4f", 0.25, 0.25, 0.5]], "relaxed_in": "r²SCAN", "starting_structure": "a calculated one from the Alexandria database"}, "ground_state": {"method": "r²SCAN", "program": "dft", "energy_above_hull_meV_per_atom": 8, "magnetic_order": "none"}, "notes_on_the_results": {"notes": ["In μΩ cm, the resistivity is 1207 times the transport coupling, λ_tr, over the square of the plasma energy in eV, times 0.96 for how fully 300 K excites the phonons, and times 0.96 for the rest: the current favours the states that scatter least, and the bands change within kT of the Fermi level. The rise with temperature and the value at 77 K are by Ziman's formula, which at 77 K lay 10 to 80% above the full Boltzmann equation in our tests.", "The wire is a square one along c, the best of three directions at right angles, whose walls scatter every electron diffusely. Wires in other directions may differ: in our two tests on cubic metals, they gave up to 7% more in NiAl, and about twice as much in ReO₃."]}, "run_times": {"this_property": ["r²SCAN single point (4 atoms, 128 k-points): 5 s on 4 vCPUs (Intel Xeon).", "r²SCAN relaxation (4 atoms, 600 k-points, 4 steps): 14 s on 4 vCPUs (Intel Xeon).", "r²SCAN relaxation (4 atoms, 3,072 k-points, 4 steps): 16 s on 16 vCPUs (Intel Xeon).", "r²SCAN DFPT electron–phonon coupling with its ground state, Boltzmann resistivity and Eliashberg equations (4 atoms, 432 k-points, 16-point q-mesh, 8,192-point fine k- and q-mesh): 9.2 min on 16 vCPUs (AMD EPYC).", "Together these used 2.6 vCPU-hours."]}}